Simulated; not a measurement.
{"formula": "Na4CdU3N8", "space_group": "R-3m", "property": "point defect", "of": {"defect": "U on Cd's site"}, "method": {"name": "DD-RSH-CAM supercell at one k-point, with the atoms held where r²SCAN left them after a search in PBEsol, and corrected for its size", "program": "VASP 6.6.1, with our DFT code for the band gap and the permittivities, and pydefect 0.10.1 for the correction"}, "notes": ["Charges from +4 to 0 were calculated, in a supercell of 64 atoms whose images lie 9.7 Å apart. There, at one mean-value k-point, away from Γ, VASP relaxed 22 defect structures with PBEsol, and then, with r²SCAN, the best at each charge that the defect held. A relaxation stops, often at its first step in the second functional, once it is predicted to gain under 4 meV more in the first or 8 meV in the second, and that gain is counted. One that runs out of steps may have up to 50 meV left. The size correction (after Kumagai and Oba) uses a static permittivity of 9 to 30 by axis.", "Each charge's spin was chosen at a k-point that splits degenerate levels, and in PBEsol unless another came close there, so a higher one may be the true one. Only the nearest neighbours are listed, so longer bonds may be left out.", "The remaining notes are on the crystal's structure and ground state.", "One of its competing phases is an azide, and r²SCAN makes azides too stable beside N₂. So an azide can seem stable though the real one would release energy by giving off N₂.", "In our tests against measurement, r²SCAN bound U₂N₃ too strongly, by 0.12 to 0.15 eV per atom, though it had UN's formation energy right.", "With spin–orbit coupling a gap in r²SCAN is usually too narrow, so it needn't be nearer the real one than the gap without."], "caution": "Some of these results are doubtful; see the notes after them.", "structure": {"cell": {"a": 6.901, "c": 16.82}, "sites": [["Na", "3a", 0, 0, 0], ["Na", "9e", 0.5, 0, 0], ["Cd", "3b", 0, 0, 0.5], ["U", "9d", 0.5, 0, 0.5], ["N", "6c", 0, 0, 0.23], ["N", "18h", 0.1482, 0.8518, 0.1037]], "relaxed_in": "r²SCAN", "starting_structure": "a calculated one from the Alexandria database"}, "values": {"host_band_gap_eV": 2.78, "stable_charges": null, "transition_levels": [{"charges": "+4/+3", "above_valence_band_eV": null, "below_conduction_band_eV": null}, {"charges": "+3/0", "above_valence_band_eV": null, "below_conduction_band_eV": null}]}, "ground_state": {"method": "r²SCAN", "program": "our DFT code", "energy_above_hull_meV_per_atom": 27, "magnetic_order": "none"}, "notes_on_the_results": {"notes": ["VASP then ran DD-RSH-CAM on five of the defect's structures and on the perfect cell, with the atoms held. Those are the states that were stable in r²SCAN or might become so, with any other spin that lay lowest in PBEsol but that neither of the two could hold, and the hybrid hasn't tested any other charge. The valence-band top is the perfect cell's highest level, moved by r²SCAN's step from its k-point to the true top, and the gap of 2.8 eV is DD-RSH-CAM's by our DFT code. These values leave out spin–orbit coupling, which narrows the ground state's gap by 0.21 eV. DD-RSH-CAM's share of exact exchange falls from 100% at short range to 14% at long range, which is the inverse of the crystal's electronic permittivity, and is half way between at 0.4 Å. Where a band edge is made of f levels, DD-RSH-CAM's gap can be far too wide. In our tests of CeO₂ and ThO₂, whose f shells are empty, it is 5.0 and 7.3 eV, where HSE06 gives 3.6 and 6.1.", "The study in r²SCAN has these doubts. The closed shell at a charge of +2 came out unstable beside a stable open one, from whose structure it wasn't started. So a lower form or spin of it may have been missed, and its energy and levels aren't settled. That charge may be the lowest in mid-gap, so the energy there isn't settled. The hybrid ran only on its structures, so a level beside a charge of +2 isn't settled here either.", "As the Fermi level rises through the gap, the defect's charge seems to go from +4 to +3, then 0. (+4/+3) isn't settled, and came out 0.04 eV above the valence-band top and 2.74 eV below the conduction-band bottom. (+3/0) isn't settled: at a charge of +2, a further electron may well be held like the one before it, but this method can't show by how much. Whatever that state's energy, the charges +3 and +1 cross 0.75 eV above the valence-band top and 2.03 eV below the conduction-band bottom. The charge of 0 may not be stable at all, since the state at a charge of +2 may lie lower. No negative state was found to be stable in the gap.", "Counting from the valence-band top, the study from r²SCAN's energies, in HSE06's gap of 2.3 eV, has (+4/+3) at 0.55 eV; (+3/+1) at 1.07 eV; (+1/0) at 1.13 eV. That puts (+4/+3) 1.73 eV, (+3/+1) 1.20 eV and (+1/0) 1.14 eV below HSE06's conduction-band bottom. Not all of that study's levels are settled.", "At a charge of +4, it has 6 N at 2.21 Å, where Cd had 6 N at 2.45 Å. At a charge of +3, with one unpaired electron and 86% of the atoms' spin on one U, it has 6 N at 2.26 Å, where Cd had 6 N at 2.45 Å. At a charge of 0, with two unpaired electrons and 89% of the atoms' spin on four U, it has 6 N at 2.26 Å, where Cd had 6 N at 2.45 Å.", "At a charge of +1, DD-RSH-CAM leaves a force of 1.1 eV/Å, net of any in the perfect cell, on an atom of a localised state that misses being stable by 0.16 eV, so that state might gain up to some tenths of an eV by relaxing.", "Where U has a partly filled d or f shell, its levels are less sure, since its structures and spins come from semilocal functionals, and a hybrid too can misplace such a shell. At a charge of 0 the host's own atoms have taken moments in the hybrid, which the runs without spin lack. That can make it far too stable, so these levels and energies can't be trusted. Much of the conduction-band bottom lies on U, whose 5f levels r²SCAN misplaces, so the defect's levels are less sure than usual. No run was made at a negative charge, since the search stops where PBEsol shows no level of the defect's own for more electrons, so such a state isn't ruled out. That near the valence-band top, and at so high a charge, (+4/+3) may not lie in the gap at all, given the error of the correction for the cell's size.", "These further numbers aren't settled. By DD-RSH-CAM's own states, at +4, +3, +2, +1 and 0, (+3/0) lies 0.67 eV above the valence-band top, and (+3/+2) lies 0.09 eV inside the conduction band.", "The remaining notes are on the crystal's structure and ground state.", "At its size, the gap in r²SCAN is typically 20 to 40% too narrow, by our tests, and can be under half the real one."], "on_the_method": {"known_error": "This sort of defect wasn't checked systematically, but donors' levels deeper than 0.1 eV were 0.4 eV from measured ones on average, and anion vacancies' 0.2 eV."}}, "run_times": {"this_property": ["Our DFT code, r²SCAN DFPT permittivity and Born charges with their ground state (16 atoms, 98 k-points, 256-point k-mesh for the field's response in a reduced basis): 5.0 min on 16 vCPUs (Intel Xeon).", "Our DFT code, RPA@r²SCAN dielectric matrix at one q-point with its ground state (16 atoms, 4 k-points, 965 empty bands, 150 eV screening cutoff): 26 s on 16 vCPUs (Intel Xeon).", "Our DFT code, DD-RSH-CAM single point (16 atoms, 4×4×4 k-mesh): 60 s on 16 vCPUs (Intel Xeon).", "Our DFT code, r²SCAN single point (16 atoms, 50 k-points): 9 s on 4 vCPUs (Intel Xeon).", "Our DFT code, HSE06 single point (16 atoms, 4×4×4 k-mesh): 36 s on 16 vCPUs (Intel Xeon).", "Our DFT code, r²SCAN single point with band energies (16 atoms, 108 k-points, bands at 4 k-points): 18 s on 4 vCPUs (Intel Xeon).", "Our DFT code, r²SCAN DFPT Γ-point phonons, permittivity and Born charges with their ground state (16 atoms, 98 k-points, 256-point k-mesh for the field's response in a reduced basis): 19 min on 16 vCPUs (Intel Xeon).", "pydefect, finite-size charge corrections, 23 runs: 2 to 4 s each on 4 vCPUs, summing to 55 s.", "Its runs, timed or not, include those on the perfect crystal, and the semilocal search for the defect's structures."]}}